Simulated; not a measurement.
{"formula": "Li2B3O4F3", "space_group": "P2_12_12_1", "property": "lattice thermal conductivity", "of": {"temperature_K": 300}, "method": {"name": "the phonons' Boltzmann equation with three-phonon, four-phonon and isotope scattering, and wave-like tunnelling between branches, on forces from r²SCAN", "program": "The DFT code, and phono3py 4.13, with our own scripts for the force constants, the four-phonon rates and the isotopes' scattering", "known_error": "In our test of r²SCAN near 300 K on 44 crystals that are bonded in three dimensions, it lay typically 13% above single crystals' measured values and 50% above polycrystals', and one in ten was off by a factor of 2. Our first tests had four-phonon rates from the quartic constants alone. With this record's method, on r²SCAN's or r²SCAN+rVV10's forces from the DFT code, 68 crystals' conductivities near 300 K lay a median of 12% above their measured values, and missed them by a factor of 1.3 on average. Most of those have no molecular ion."}, "notes": ["The crystal is taken as perfectly ordered, and any mixing of its elements on one kind of site, as in a solid solution, would usually lower the conductivity, and greatly if their masses differ widely.", "The conductivity is a mean over directions, for the perfect lattice as it is at 0 K, whether or not that survives to this temperature.", "The force constants were fitted to the forces in 70 randomly displaced supercells, with Born charges found by perturbation theory with r²SCAN.", "The strongest bonds set the cubic forces' share, which says little of a loosely held atom.", "The carriers' medians are weighted by the heat that each mode carries, and that of the free path needn't be the product of the other two. These medians follow whichever modes still carry the heat, so more scattering can raise them.", "Branches are counted from the lowest at each wavevector.", "The phonons' mesh has 105 wavevectors, and a listed mode's share of the heat is that of all its equivalent wavevectors together. The modes nearest Γ also stand for the longer waves that the mesh misses, so their shares, and those of the lowest frequencies, depend on the mesh.", "Tunnelling between branches is in the conductivity, and is left out of the shares of the heat and of the medians.", "An element's sites are numbered in the order in which the structure lists them.", "Wavevectors q are in the reciprocal axes of the conventional cell.", "The remaining notes are on the crystal's structure and ground state.", "The gap in r²SCAN is typically 20 to 30% too narrow, by our tests."], "structure": {"cell": {"a": 4.848, "b": 8.741, "c": 12.287}, "sites": [["Li", "4a", 0.0856, 0.1457, 0.1031], ["Li", "4a", 0.1697, 0.208, 0.5706], ["B", "4a", 0.0181, 0.921, 0.2689], ["B", "4a", 0.0877, 0.1809, 0.3401], ["B", "4a", 0.0934, 0.4684, 0.0381], ["O", "4a", 0.0296, 0.626, 0.0582], ["O", "4a", 0.0441, 0.3662, 0.1293], ["O", "4a", 0.0445, 0.8271, 0.1812], ["O", "4a", 0.0584, 0.0736, 0.2511], ["F", "4a", 0.0651, 0.9163, 0.5537], ["F", "4a", 0.126, 0.5477, 0.5046], ["F", "4a", 0.1208, 0.7915, 0.854]], "relaxed_in": "r²SCAN", "starting_structure": "a calculated one from the Materials Project"}, "values": {"conductivity_W_per_m_K": 1.5, "conductivity_by_axis_W_per_m_K": {"a": 1.1, "b": 2.1, "c": 1.2}, "isotopically_pure_conductivity_W_per_m_K": 1.5, "conductivity_in_100_nm_grains_W_per_m_K": 1.3, "conductivity_by_axis_within_one_100_nm_grain_W_per_m_K": {"a": 0.96, "b": 2.0, "c": 1.0}, "frequency_below_which_heat_is_carried_in_100_nm_grains_cm-1": {"50%": 59, "90%": 617}, "percent_of_heat_by_the_lowest_three_branches_in_100_nm_grains": 49, "lattice_thermal_diffusivity_mm2_per_s": 0.66, "isochoric_heat_capacity_MJ_per_m3_K": 2.24, "heat_carriers": {"median_free_path_nm": null, "median_speed_km_per_s": 2.1, "median_lifetime_ps": null, "percent_of_heat_capacity_that_carries_half_the_heat": null}, "frequency_below_which_heat_is_carried_cm-1": {"50%": 53, "90%": 612}, "percent_of_heat_by_frequency_cm-1": {"0 to 100": 66, "100 to 200": 13, "200 to 300": 4, "300 to 400": 5, "400 to 500": 2, "500 to 600": 1, "600 to 700": 8, "over 700": 3}, "percent_of_heat_by_branch": {"1": 27, "2": 22, "3": 7, "4": 4, "5": 2, "6": 1, "7 to 144": 38}, "modes_that_carry_the_most_heat": [{"branch": 1, "at": "q = (0, 0, 1/3)", "equivalent_wavevectors": 2, "frequency_cm-1": 24, "speed_km_per_s": 2.4, "lifetime_ps": null, "percent_of_heat": null}, {"branch": 2, "at": "q = (1/7, 0, 0)", "equivalent_wavevectors": 2, "frequency_cm-1": 25, "speed_km_per_s": 2.7, "lifetime_ps": null, "percent_of_heat": null}, {"branch": 1, "at": "q = (1/7, 1/5, 1/3)", "equivalent_wavevectors": 8, "frequency_cm-1": 38, "speed_km_per_s": 2.3, "lifetime_ps": null, "percent_of_heat": null}, {"branch": 2, "at": "q = (1/7, 1/5, 0)", "equivalent_wavevectors": 4, "frequency_cm-1": 37, "speed_km_per_s": 2.8, "lifetime_ps": null, "percent_of_heat": null}, {"branch": 1, "at": "q = (0, 1/5, 0)", "equivalent_wavevectors": 2, "frequency_cm-1": 16, "speed_km_per_s": 2.1, "lifetime_ps": null, "percent_of_heat": null}, {"branch": 1, "at": "q = (1/7, 0, 1/3)", "equivalent_wavevectors": 4, "frequency_cm-1": 34, "speed_km_per_s": 2.5, "lifetime_ps": null, "percent_of_heat": null}, {"branch": 2, "at": "q = (1/7, 0, 1/3)", "equivalent_wavevectors": 4, "frequency_cm-1": 38, "speed_km_per_s": 2.8, "lifetime_ps": null, "percent_of_heat": null}, {"branch": 3, "at": "q = (1/7, 0, 0)", "equivalent_wavevectors": 2, "frequency_cm-1": 36, "speed_km_per_s": 3.4, "lifetime_ps": null, "percent_of_heat": null}], "heat_capacity_weighted_anharmonic_linewidth_percent_of_frequency": 3.6, "cubic_forces_at_classical_thermal_displacements_percent_of_harmonic": 13, "four_phonon_percent_of_heat_carrying_phonons_scattering": 11, "tunnelling_percent_of_conductivity": 33}, "ground_state": {"method": "r²SCAN", "program": "dft", "energy_above_hull_meV_per_atom": 0, "magnetic_order": "none"}, "notes_on_the_results": {"notes": ["The isotopes' scattering is by Tamura's formula, with each atom's density of modes from our own sum over 6,944 wavevectors, in place of phono3py's widths.", "The four-phonon rates are our own sum of the golden rule. Beside the quartic constants, their amplitude has the cubic ones in second order, which cancel much of the quartic term where stiff bonds swing.", "Resonances, which the three-phonon rates already count, are subtracted from the four-phonon ones, and a rate that then falls below zero is set to zero.", "The conductivity along c may not be converged, since the mesh of phonons has no more wavevectors along c than the coarser one that checks it.", "In a piezoelectric crystal single modes' lifetimes are sensitive to the dynamical quadrupoles, which are left out. So the listed modes have no lifetimes or shares of the heat, and only the speed is given for the carriers.", "The conductivity would be 9% higher without four-phonon scattering, and unchanged in the relaxation-time approximation.", "Our own correction for the longest sound waves, which phono3py's mesh samples poorly, gives 11% of the conductivity.", "The grains' walls are taken to scatter every phonon. The conductivity in grains includes 0.49 W/(m K) of tunnelling, which was calculated again with the walls' scattering added to the modes' widths. The values by axis within one grain include tunnelling.", "Tunnelling isn't calculated again for the mean values without four-phonon scattering and with one isotope of each element, but is held at 0.49 W/(m K).", "By the fitted force constants, the lowest optical mode at Γ is 52 cm⁻¹, moving the atoms mostly along a, with 47% of its kinetic energy on F (18% on F3 and 16% on F2), 31% on O (18% on O1) and 13% on B; and the lowest mode of the waves that double the cell, at q = (0, 0, 1/2), is 34 cm⁻¹, moving the atoms mostly along a, with 43% of its kinetic energy on F (17% on F1 and 16% on F2), 32% on O and 17% on B. Under 40 cm⁻¹ the fit can be off by tens of cm⁻¹, and can hide a weak instability. A mode can be low because its atoms are heavy, so these shares needn't show which atom is held most loosely.", "A separate calculation of its harmonic spectrum, by frozen waves, found no imaginary mode at its own wavevectors."]}, "run_times": {"this_property": ["Drawing of randomly displaced supercells: 9 s on 4 vCPUs (AMD EPYC).", "r²SCAN single point, 74 runs: from 8 s (144 atoms, 2 k-points) to 38 s (240 atoms, 4 k-points) on 16 vCPUs, summing to 20 min.", "r²SCAN DFPT permittivity and Born charges with their ground state (48 atoms, 24 k-points, further k-points of its own for the field's response): 29 s on 16 vCPUs (AMD EPYC).", "phono3py and our own script, phonon Boltzmann transport with three-phonon scattering and randomly sampled four-phonon processes, after a fit of force constants to given forces (48 atoms, 105 three-phonon q-points): 29 min on 16 vCPUs (AMD EPYC).", "Together these used 13 vCPU-hours."]}}